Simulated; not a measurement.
{"reaction": "[Fe(H₂O)₆]³⁺ + CO₃²⁻ ⇌ [Fe(HCO₃)(OH)(H₂O)₄]⁺ + H₂O", "what": "Binding of CO₃²⁻, to give Fe(III) with 1 × carbonate, at a net charge of +1", "ligand": {"name": "carbonate", "as_a_neutral_molecule": "H₂CO₃", "SMILES_without_its_movable_protons,_and_with_its_donors_numbered": "[O-:1]C([O-:2])=[O:3]"}, "about": "An equilibrium in water at 25 °C and infinite dilution, of the sort that decides what wet etches, cleans and polishes dissolve and keep in solution. A complex here has one central atom, and is given in its lowest form found, with whatever number of bound waters that has. Ions and ligands are crossed to fill series, so many of these species would really precipitate, polymerise or react further, or form too slowly to be seen, and none of that is considered.", "series": ["Binding of CO₃²⁻, to give M(III) with 1 × carbonate, at a net charge of +1", "Binding of L, with a charge of −2, to give Fe(III) with 1 × L, at a net charge of +1", "Binding of CO₃²⁻, to give Fe(III) with n × carbonate, at a net charge of +3 − 2n"], "method": {"solvent": "There are two models of the water, both inside a continuum. The fuller one gives each solute 12 explicit outer waters, beyond any that are bound to its centre. The other has no outer waters. The continuum has no hydrogen bonds, and hydrates small or highly charged ions too weakly, so without outer waters a reaction that neutralises charge is often too favourable by many powers of ten.", "structures": "The learned potential OrbMol-v2, with a cheap continuum and corrections from DFT, searched the number of bound waters, the donors, the protons' places, the shape and the conformation. The lowest forms were then relaxed in B3LYP-D4 by PySCF, in C-PCM water with SMD's radii, with def2-SVP on H to F, def2-TZVP on heavier atoms (less the main groups' f functions), and diffuse functions on N, chalcogens and halogens. They were ranked by their free energy in ωB97M-V, the main method, less 8 kJ/mol for each bound water, which is our estimate of its gain from outer waters. The lowest was given outer waters, as were any close second and any likely form with one or two more bound waters, which may last only among outer ones. The lowest of those was then taken, by that method and the potential's vibrations, or by DFT's own where those were in doubt. It's used in every method. The model with no outer waters uses the form from which that cluster was begun, which needn't be its own lowest. Except under its clusters, a species is described below as it is with no outer waters.", "outer_waters": "The learned potential searched about 250 arrangements of the outer waters on that form, and B3LYP-D4 relaxed the whole of the likeliest cluster in which the solute keeps its protons and ligands. Its vibrations are from one-sided differences of DFT's forces, less the potential's estimate of their anharmonic error. A solute X has the chemical potential of X(H₂O)₁₂, less that of (H₂O)₁₂ at a twelfth of the liquid's concentration. One minimum so stands for the liquid's many arrangements. Bound waters may come off as it relaxes, which leaves more than 12 outer ones, and those further ones are subtracted at water's own chemical potential. The solute's conformation isn't searched again among the waters, so it may keep an inner hydrogen bond that they would really open. A free ligand, or an ion with only water's ligands, usually has the mean of two or three independent searches. Any CCSD(T) value with outer waters is ωB97M-V's, plus what CCSD(T) changes in the reaction without them, in which each proton is for this counted as H₃O⁺ less H₂O. There is none if a species has another form among the waters.", "free_energies": "All methods share the terms for nuclear motion: a rigid rotor with B3LYP-D4's unscaled harmonic vibrations, from differences of its forces, with Grimme's free-rotor entropy for modes under about 100 cm⁻¹. Small imaginary wavenumbers, which waters' nearly free turns often give, count as real. The terms include the spin's multiplicity and the symmetry number, which for a complex and its clusters is that of its donors on the nearest ideal polyhedron, halved if it's chiral and its ligand isn't. A linear complex has the whole molecule's, if that is larger. Other forms, conformers and orbital degeneracy aren't counted. Solutes are at 1 mol/L, and water is the pure liquid.", "stand_ins": "So it searched again, with a closed-shell element standing in for the centre, for the forms of [Fe(HCO₃)(OH)(H₂O)₄]⁺. DFT relaxed both results with the real element, and the second was taken if it was clearly lower or a new form.", "energies": "Final energies are single points by PySCF, in the def2-TZVPD basis with density fitting, in SMD's continuum of water at 25 °C, with SMD18's radii for Br and I and at least 2 Å for each metal. Elements past Kr have def2's scalar-relativistic core potentials, and there is no other relativity, no spin–orbit coupling and no counterpoise correction. The second continuum is C-PCM, with 1.2 times the van der Waals radii (1.32 Å for H, and at least 2.4 Å for metals) and no surface tensions. The values in a vacuum are on the same structures. There most ions with two or more negative charges don't bind their last electrons, which only the basis holds in. Open shells are unrestricted. Several fillings of the centre's open shell were tried where its levels lie close.", "water": "With outer waters, a water molecule's chemical potential is the step from (H₂O)₁₂ to (H₂O)₁₃, by the means of about 16 searches of each. Without them, it's that of one molecule in the continuum, at 55.34 mol/L.", "properties": "Charges, spins and Wiberg's bond orders are of ωB97M-V's orbitals in SMD, in intrinsic atomic orbitals that are built on the free atoms' Hartree–Fock orbitals. The frontier levels are that calculation's too, where the lowest empty one is often a diffuse state, and the dipole is about the centre of mass.", "tests": "Of 464 species that were searched again with twice the starts, 13 came out over 14 kJ/mol lower with outer waters, which is 2.5 powers of ten in a constant, and 13 as much higher. The largest fall was 25 kJ/mol. Of 925 searches of outer waters on ions that had several, 1 ended over 25 kJ/mol above their middle one, or the lower of two. Such a stray is left out, but wouldn't be noticed in a complex with a ligand, which nearly always has only one. In 189 reactions with no outer waters, ωB97M-V/def2-QZVPPD was 2.9 kJ/mol from the main method on average (4.2% of their free energies' mean size). In 189 reactions with no outer waters, ωB97M-V by Psi4 was 0.9 kJ/mol from the main method on average (1.3% of their free energies' mean size).", "runs": "The runs below include those on rival forms, whose warnings needn't apply to the forms that are used."}, "results": [{"model": "with 12 outer waters", "equation": "[Fe(H₂O)₆]³⁺ + CO₃²⁻ ⇌ [Fe(HCO₃)(OH)(H₂O)₄]⁺ + H₂O", "known_error": "Against 553 binding constants that were measured, or follow from measured constants, ωB97M-V's values with 12 outer waters were 2.5 powers of ten off on average (50% of their mean size), with a mean error of +1.8. The other methods' average misses were: PBE0-D3(BJ) 3.3, r²SCAN-D4 2.9, CCSD(T) 2.5 (on 131). Between like-charged cases that differ only in the ion or the ligand, the 2741 changes were off by 67% of their measured mean size, and 92% of the 1754 of a power of ten or more had the right sign. Within one oxidation state, the 2708 changes were off by 67% of their measured mean size, and 92% of the 1736 of a power of ten or more had the right sign. The check of ωB97M-V, whose marks were 2 powers of ten, 50% and 85%, was missed. For the 172 with a ligand that we class, like this one, as binding by two donors, the mean error was +2.3, with a standard deviation of 1.8. For the 22 with this case's charges, the mean error was +1.6, with a standard deviation of 1.7. For the 19 with this ion, the mean error was +2.4, with a standard deviation of 4.2. For the 5 with this ligand, the mean error was +3.2, with a standard deviation of 1.6.", "scatter": "Independent searches of one solute's outer waters scatter by about 6 kJ/mol, which here is a standard deviation of about 1.3 in the value.", "log₁₀ K of binding": {"ωB97M-V": 11.4, "PBE0-D3(BJ)": 12.4, "r²SCAN-D4": 12.5}, "agreement": "The 3 methods agree in sign, and span 1.1, or 10% of ωB97M-V's value. They share the structures and the model of the water, whose errors aren't in that spread."}, {"model": "with no outer waters", "equation": "[Fe(H₂O)₆]³⁺ + CO₃²⁻ ⇌ [Fe(HCO₃)(OH)(H₂O)₄]⁺ + H₂O", "known_error": "Against 553 binding constants that were measured, or follow from measured constants, ωB97M-V's values with no outer waters were 9.3 powers of ten off on average (185% of their mean size), with a mean error of +9.3. The other methods' average misses were: PBE0-D3(BJ) 10.0, r²SCAN-D4 10.1, LC-ωPBE-D3(BJ) 10.4, CCSD(T) 9.1 (on 188). Between like-charged cases that differ only in the ion or the ligand, the 2741 changes were off by 121% of their measured mean size, and 93% of the 1754 of a power of ten or more had the right sign. Within one oxidation state, the 2708 changes were off by 120% of their measured mean size, and 93% of the 1736 of a power of ten or more had the right sign. The check of ωB97M-V, whose marks were 2 powers of ten, 50% and 85%, was missed. For the 172 with a ligand that we class, like this one, as binding by two donors, the mean error was +9.8, with a standard deviation of 4.6. For the 22 with this case's charges, the mean error was +14.4, with a standard deviation of 6.3. For the 19 with this ion, the mean error was +18.2, with a standard deviation of 9.7. For the 5 with this ligand, the mean error was +12.5, with a standard deviation of 2.1.", "log₁₀ K of binding": {"ωB97M-V": 33.6, "PBE0-D3(BJ)": 34.6, "r²SCAN-D4": 36.8, "LC-ωPBE-D3(BJ)": 33.7}, "agreement": "The 4 methods agree in sign, and span 3.2, or 10% of ωB97M-V's value. They share the structures and the model of the water, whose errors aren't in that spread.", "in_another_continuum": {"ωB97M-V in C-PCM": 53.6}}], "free_energy's_parts_kJ_per_mol": {"ωB97M-V energy in a vacuum": -2803.6, "ωB97M-V SMD solvation": 2598.8, "B3LYP-D4 nuclear motion, with spin and symmetry": 12.9, "total with no outer waters": -191.9, "ωB97M-V change to the model with outer waters": 126.5, "total with 12 outer waters": -65.3}, "species": [{"species": "[Fe(H₂O)₆]³⁺", "spin": "sextet", "spins_tried": ["sextet"], "ωB97M-V_⟨S²⟩": 8.754, "coordination_number": 6, "shape": "octahedral", "bonds_to_the_centre": [{"donor": "H₂O", "B3LYP-D4_lengths_Å": [2.031, 2.032, 2.033, 2.034, 2.035, 2.036], "ωB97M-V_bond_orders": [0.27, 0.26, 0.27, 0.27, 0.27, 0.27]}], "ωB97M-V_charges_e": {"Fe": 2.03, "H₂O, on average": 0.16}, "ωB97M-V_spin_on_the_centre": 4.42, "most_positive_proton": {"on": "O", "ωB97M-V_charge_e": 0.46, "B3LYP-D4_bond_length_Å": 0.974}, "ωB97M-V_levels_eV": {"highest filled": -12.939, "lowest empty": -2.692}, "ωB97M-V_dipole_D": 3.85, "ωB97M-V_SMD_solvation_energy_kJ_per_mol": -1959.8, "B3LYP-D4_zero_point_energy_kJ_per_mol": 389.2, "symmetry_number": 24, "searched": {"relaxations by the learned potential": 264, "constitutions ranked by DFT": 7, "forms that DFT began to relax": 4}, "its_clusters_with_outer_waters": [{"hydrogen_bonds_given_to_the_outer_waters": 12, "hydrogen_bonds_taken_from_them": 2, "ωB97M-V_charge_on_them_e": 1.03, "B3LYP-D4_bonds_to_the_centre_Å": {"H₂O": [2.023, 2.024, 2.038, 2.044, 2.055, 2.057]}, "ωB97M-V_chemical_potential_less_that_with_no_outer_waters_kJ_per_mol": -102.1}, {"hydrogen_bonds_given_to_the_outer_waters": 12, "hydrogen_bonds_taken_from_them": 1, "ωB97M-V_charge_on_them_e": 1.04, "B3LYP-D4_bonds_to_the_centre_Å": {"H₂O": [2.01, 2.022, 2.025, 2.03, 2.066, 2.083]}, "ωB97M-V_chemical_potential_less_that_with_no_outer_waters_kJ_per_mol": -101.3}, {"hydrogen_bonds_given_to_the_outer_waters": 12, "hydrogen_bonds_taken_from_them": 1, "ωB97M-V_charge_on_them_e": 1.06, "B3LYP-D4_bonds_to_the_centre_Å": {"H₂O": [2.021, 2.022, 2.025, 2.046, 2.066, 2.074]}, "ωB97M-V_chemical_potential_less_that_with_no_outer_waters_kJ_per_mol": -102.6}]}, {"species": "CO₃²⁻", "spin": "singlet", "ωB97M-V_most_negative_donor's_charge_e": -0.93, "ωB97M-V_levels_eV": {"highest filled": -8.103, "lowest empty": 1.216}, "ωB97M-V_dipole_D": 0.0, "ωB97M-V_SMD_solvation_energy_kJ_per_mol": -1076.3, "B3LYP-D4_zero_point_energy_kJ_per_mol": 35.7, "symmetry_number": 6, "searched": {"relaxations by the learned potential": 132, "constitutions ranked by DFT": 1, "forms that DFT began to relax": 3}, "its_clusters_with_outer_waters": [{"hydrogen_bonds_given_to_the_outer_waters": 0, "hydrogen_bonds_taken_from_them": 8, "ωB97M-V_charge_on_them_e": -0.66, "ωB97M-V_chemical_potential_less_that_with_no_outer_waters_kJ_per_mol": -55.6}, {"hydrogen_bonds_given_to_the_outer_waters": 0, "hydrogen_bonds_taken_from_them": 8, "ωB97M-V_charge_on_them_e": -0.66, "ωB97M-V_chemical_potential_less_that_with_no_outer_waters_kJ_per_mol": -47.8}, {"hydrogen_bonds_given_to_the_outer_waters": 0, "hydrogen_bonds_taken_from_them": 7, "ωB97M-V_charge_on_them_e": -0.65, "ωB97M-V_chemical_potential_less_that_with_no_outer_waters_kJ_per_mol": -48.0}]}, {"species": "[Fe(HCO₃)(OH)(H₂O)₄]⁺", "spin": "sextet", "spins_tried": ["sextet"], "ωB97M-V_⟨S²⟩": 8.757, "coordination_number": 6, "shape": "octahedral", "opposite_each_other": ["H₂O and H₂O", "H₂O and O of HCO₃", "H₂O and OH"], "bonds_to_the_centre": [{"donor": "O of HCO₃", "B3LYP-D4_lengths_Å": [1.981], "ωB97M-V_bond_orders": [0.32]}, {"donor": "OH", "B3LYP-D4_lengths_Å": [1.839], "ωB97M-V_bond_orders": [0.68]}, {"donor": "H₂O", "B3LYP-D4_lengths_Å": [2.123, 2.131, 2.133, 2.146], "ωB97M-V_bond_orders": [0.2, 0.2, 0.18, 0.19]}], "ωB97M-V_charges_e": {"Fe": 1.9, "HCO₃": -0.7, "H₂O, on average": 0.09, "OH": -0.57}, "ωB97M-V_spin_on_the_centre": 4.3, "the_ligands'_movable_protons_are_on": {"O": 1}, "most_positive_proton": {"on": "O", "ωB97M-V_charge_e": 0.443, "B3LYP-D4_bond_length_Å": 0.972}, "ωB97M-V_levels_eV": {"highest filled": -10.886, "lowest empty": -1.221}, "ωB97M-V_dipole_D": 15.89, "ωB97M-V_SMD_solvation_energy_kJ_per_mol": -406.5, "B3LYP-D4_zero_point_energy_kJ_per_mol": 369.6, "symmetry_number": 1, "searched": {"relaxations by the learned potential": 528, "constitutions ranked by DFT": 63, "forms that DFT began to relax": 18}, "other_forms": [{"form": "[Fe(HCO₃)(OH)(H₂O)₃]⁺", "spin": "sextet", "shape": "octahedral", "donors": {"O of HCO₃": 2, "H₂O": 3, "OH": 1}, "the_ligands'_movable_protons_are_on": {"O": 1}, "free_energy_above_it_with_no_outer_waters_kJ_per_mol": {"ωB97M-V": 4.2, "PBE0-D3(BJ)": 5.4, "r²SCAN-D4": 6.9, "LC-ωPBE-D3(BJ)": 1.1}}, {"form": "[Fe(CO₃)(H₂O)₄]⁺", "spin": "sextet", "shape": "octahedral", "donors": {"O of CO₃": 2, "H₂O": 4}, "free_energy_above_it_with_no_outer_waters_kJ_per_mol": {"ωB97M-V": 8.6, "PBE0-D3(BJ)": 7.4, "r²SCAN-D4": 9.4, "LC-ωPBE-D3(BJ)": 5.4}}], "B3LYP-D4_harmonic_wavenumbers_cm⁻¹": "33 54 79 98 104 114 128 138 158 163 190 190 197 216 234 240 265 287 316 336 358 416 448 453 478 496 561 607 625 636 641 674 679 732 811 936 1072 1195 1397 1572 1581 1586 1590 1639 3117 3734 3736 3737 3738 3789 3793 3810 3812 3812", "B3LYP-D4_atoms_Å": "Fe 0.000 0.000 0.000; O -0.246 1.759 2.905; C 0.188 2.332 1.892; O 0.328 1.812 0.729; O 0.564 3.619 1.942; O -0.745 -0.603 1.906; O -2.041 0.466 -0.358; O 1.923 -0.616 0.681; O 0.546 0.322 -1.727; O -0.439 -2.046 -0.476; H 0.459 -0.349 -2.422; H -0.607 0.201 2.487; H 1.945 -1.051 1.550; H 0.137 -2.433 -1.157; H -2.680 0.005 0.211; H 0.433 3.960 2.845; H -0.290 -1.346 2.335; H -2.341 0.326 -1.272; H -0.438 -2.678 0.262; H 2.398 -1.208 0.074", "its_clusters_with_outer_waters": [{"hydrogen_bonds_given_to_the_outer_waters": 8, "hydrogen_bonds_taken_from_them": 5, "ωB97M-V_charge_on_them_e": 0.37, "B3LYP-D4_bonds_to_the_centre_Å": {"O of HCO₃": [1.998], "OH": [1.902], "H₂O": [2.078, 2.085, 2.105, 2.16]}, "ωB97M-V_chemical_potential_less_that_with_no_outer_waters_kJ_per_mol": -35.0}], "the_first_cluster's_B3LYP-D4_atoms_Å": "Fe 0.000 0.000 0.000; O 0.269 1.960 2.746; C 0.624 2.457 1.650; O 0.592 1.832 0.531; O 1.072 3.700 1.565; O -0.363 -0.482 2.074; O -1.970 0.659 0.056; O 1.939 -0.719 0.392; O 0.271 0.373 -1.845; O -0.563 -1.958 -0.440; H 0.154 -0.381 -2.445; H -0.154 0.388 2.525; H 1.937 -1.476 1.024; H 0.072 -2.372 -1.100; H -2.722 0.005 0.195; H 1.110 4.176 2.458; H 0.288 -1.150 2.401; H -2.170 1.179 -0.762; H -0.647 -2.604 0.321; H 2.471 -0.991 -0.404; O -2.459 -5.310 -0.172; H -2.706 -4.535 -0.729; H -1.980 -5.908 -0.766; O 0.243 3.013 5.272; H 0.192 2.588 4.382; H -0.677 3.116 5.559; O 3.266 -1.292 -1.869; H 3.217 -0.385 -2.273; H 4.200 -1.548 -1.862; O 1.206 5.081 3.792; H 0.889 4.450 4.486; H 2.126 5.282 4.026; O 2.675 1.197 -2.754; H 1.766 1.019 -2.395; H 3.042 1.891 -2.185; O -2.609 -1.945 2.729; H -1.871 -1.298 2.635; H -2.894 -1.900 3.654; O 1.069 -2.901 -2.285; H 1.304 -3.838 -2.210; H 1.919 -2.407 -2.201; O 1.390 -2.556 2.323; H 0.702 -3.218 2.086; H 1.884 -2.916 3.074; O -3.945 -1.047 0.485; H -3.784 -1.741 -0.191; H -3.617 -1.434 1.329; O -3.010 -2.887 -1.401; H -2.131 -2.472 -1.244; H -3.196 -2.772 -2.345; O -1.874 2.036 -2.294; H -2.418 1.713 -3.028; H -1.042 1.504 -2.334; O -0.926 -3.766 1.500; H -1.603 -3.294 2.037; H -1.422 -4.435 0.967"}], "run_times": ["a search by a learned potential (OrbMol-v2, with a cheap continuum), with single points by B3LYP-D4 in C-PCM water in PySCF, 3 runs (3 to 22 atoms): 18 to 140 s each on 8 vCPUs (AMD EPYC, Intel Xeon).", "relaxation of the likeliest forms by B3LYP-D4 in C-PCM water, in PySCF, 2 runs (20 to 22 atoms): 554 to 1,082 s each on 8 vCPUs (AMD EPYC).", "a search by a learned potential (OrbMol-v2, with a cheap continuum), with single points and forces by B3LYP-D4 in C-PCM water in PySCF, 3 runs (22 to 23 atoms): 166 to 984 s each on 8 vCPUs (AMD EPYC).", "relaxation of the likeliest forms by B3LYP-D4 in C-PCM water, in PySCF, 2 runs (3 to 4 atoms): 17 to 41 s each on 4 vCPUs (AMD EPYC, Intel Xeon).", "vibrations by B3LYP-D4 in C-PCM water, in PySCF, 2 runs (3 to 4 atoms): 5 to 15 s each on 4 vCPUs (AMD EPYC, Intel Xeon).", "def2-TZVPD single points in PySCF, in four functionals in SMD water, and in ωB97M-V also in C-PCM and a vacuum, 9 runs (3 to 22 atoms): 11 to 1,285 s each on 4 vCPUs (AMD EPYC, Intel Xeon).", "vibrations by B3LYP-D4 in C-PCM water, in PySCF, 4 runs (17 to 20 atoms): 302 to 652 s each on 16 vCPUs (AMD EPYC).", "a search of outer waters by a learned potential (OrbMol-v2, with a cheap continuum), 7 runs (40 to 56 atoms): 610 to 1,208 s each on 32 vCPUs (AMD EPYC).", "relaxation with outer waters by B3LYP-D4 in C-PCM water, in PySCF, 6 runs (40 to 55 atoms): 580 to 1,444 s each on 16 vCPUs (AMD EPYC, Intel Xeon).", "vibrations with outer waters by B3LYP-D4 in C-PCM water, in PySCF, 16 runs (40 to 56 atoms): 899 to 2,462 s each on 32 vCPUs (AMD EPYC, Intel Xeon).", "def2-TZVPD single points in PySCF, in three functionals in SMD water, 3 runs (55 atoms): 1,292 to 1,897 s each on 16 vCPUs (AMD EPYC).", "def2-TZVPD single points in PySCF, in three functionals in SMD water, 3 runs (40 atoms): 715 to 918 s each on 8 vCPUs (AMD EPYC, Intel Xeon).", "relaxation of the likeliest forms by B3LYP-D4 in C-PCM water, in PySCF (23 atoms): 978 s on 16 vCPUs (AMD EPYC).", "a search by a learned potential (OrbMol-v2, with a cheap continuum and a closed-shell stand-in for the centre), with single points and forces by B3LYP-D4 in C-PCM water in PySCF (20 atoms): 497 s on 8 vCPUs (AMD EPYC).", "relaxation with outer waters by B3LYP-D4 in C-PCM water, in PySCF (56 atoms): 735 s on 32 vCPUs (AMD EPYC).", "def2-TZVPD single points in PySCF, in three functionals in SMD water (56 atoms): 1,239 s on 32 vCPUs (AMD EPYC)."]}